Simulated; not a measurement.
{"formula": "CaTa2O6", "space_group": "Pnma", "property": "vacancy", "of": {"defect": "Ta vacancy", "charge": 0}, "method": {"name": "r²SCAN supercell, relaxed in a fixed cell", "program": "dft", "known_error": "In 25 pure metals the vacancy's energy was 0.3 eV from the measured one on average and up to 1.1 eV off, and five vacancies other than O's in compounds with a gap were 0.2 to 1.1 eV too low; no alloy or metallic compound was checked, and of magnetic compounds only two oxides, whose O vacancies were 0.3 and 0.9 eV too high."}, "notes": ["It is in a supercell of 72 atoms that repeats every 9.2 Å.", "In the compound the chemical potential of Ta is at most its element's, and wherever it is lower, the vacancy costs less by as much.", "Only the neutral defect was calculated, though in a crystal with a gap a charged one may cost less.", "The values leave out spin–orbit coupling.", "The remaining notes are on the crystal's structure and ground state.", "In a wide-gap oxide of Ti, V, Nb, Ta, Mo or W, the gap in r²SCAN is typically 0 to 15% below the measured edge of absorption, by our tests."], "caution": "Some of these results are doubtful; see the notes after them.", "structure": {"cell": {"a": 11.095, "b": 7.505, "c": 5.362}, "sites": [["Ca", "4c", 0.0418, 0.25, 0.0417], ["Ta", "8d", 0.1412, 0.5056, 0.5378], ["O", "4c", 0.1448, 0.25, 0.4479], ["O", "4c", 0.378, 0.25, 0.1629], ["O", "8d", 0.024, 0.5406, 0.2711], ["O", "8d", 0.2123, 0.061, 0.8702]], "relaxed_in": "r²SCAN", "starting_structure": "a measured one from the Crystallography Open Database"}, "values": {"formation_energy_with_its_atom_put_in_its_element_eV": 15.58, "the_same_with_no_atom_moved_eV": 20.0, "element_as": "bcc Ta (space group Im-3m)", "change_of_net_moment_muB": 1.0}, "ground_state": {"method": "r²SCAN", "program": "dft", "energy_above_hull_meV_per_atom": 0, "magnetic_order": "none"}, "notes_on_the_results": {"notes": ["Relaxing moves the nearest atoms: 6 O by between 0.81 Å inwards and 0.41 Å outwards. That counts only the distance from the site, and the whole move is up to 1.81 Å. The distances that shorten by 0.4 Å or more, to under 3.6 Å, are 1 O–O from 2.80 to 1.31 Å, 1 O–O from 2.98 to 1.38 Å, 1 O–Ta from 3.75 to 3.10 Å, 1 Ca–O from 4.50 to 3.32 Å, 1 O–Ta from 4.81 to 3.25 Å, 1 Ca–O from 4.00 to 3.47 Å and 4 more, which may include new bonds.", "The crystal's gap in r²SCAN is 4.09 eV, and the vacancy leaves 1.0 empty states in it, about 1.7 eV above the valence band. Its filled levels lie up to about 0.2 eV above the valence band.", "Many real oxides, nitrides and halides trap a hole on one or two anions beside a cation's vacancy, and a functional without exact exchange tends to spread it. So such a vacancy's empty levels may lie much deeper in the gap, and nothing here shows that it is a shallow acceptor.", "A learned potential (PET-OMat) gave DFT its first guess. It also pushed the atoms around this vacancy to look for other minima, and found 19 low ones, of which DFT took the nine lowest. One of those led DFT to the form that counts. Such a search can miss a still lower one. Six further starting structures for DFT had a new bond or two between the vacancy's anions. Those gave no clearly lower form. Also relaxed: the same site from another pushed guess, 0.04 eV higher (its largest move is O's 1.69 Å, its shortest new contact is O–O at 1.29 Å and its highest filled level lies about 0.4 eV above the valence band); the same site from another pushed guess, 0.25 eV higher (its largest move is O's 1.70 Å and its shortest new contact is O–O at 1.30 Å); the same site from another pushed guess, 0.35 eV higher (its largest move is O's 1.72 Å, its shortest new contact is O–O at 1.33 Å and its highest filled level lies about 0.6 eV above the valence band); the same site from another pushed guess, 1.13 eV higher; the same site from a starting structure with bonded anions, 1.31 eV higher; the same site from a starting structure with bonded anions, 1.42 eV higher; the same site from a starting structure with bonded anions, 1.81 eV higher; the same site from a starting structure with bonded anions, 2.06 eV higher; the same site from the undistorted crystal, 3.24 eV higher."]}, "run_times": {"this_property": ["The learned potential PET-OMat, relaxations of a supercell with a vacancy (71 atoms, 1 defect position): 1.9 min on 16 vCPUs (Intel Xeon).", "r²SCAN relaxation in a fixed cell, 33 runs (8 k-points): from 40 s (71 atoms, 9 steps) to 2.8 min (71 atoms, spin-polarised, 8 steps) on 16 vCPUs, summing to 41 min.", "r²SCAN single point, 36 runs (71 atoms, spin-polarised): from 32 s to 95 s (both of those: 8 k-points) on 16 vCPUs (AMD EPYC), summing to 26 min.", "r²SCAN single point, 2 runs (36 atoms): 16 s (16 k-points) and 22 s (32 k-points) on 4 vCPUs (AMD EPYC).", "Together these used 19 vCPU-hours.", "Its runs, timed or not, include those on the perfect crystal, but not any shared ones behind its element's energy."]}}